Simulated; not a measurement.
{"formula": "C16H8Fe3N2O9S2", "space_group": "P-1", "property": "relaxed structure and formation energy", "method": {"name": "r²SCAN+rVV10", "program": "dft", "known_error": "On molecular and organic crystals with hydrogen in our tests, none with a Hubbard U, it put 14 formation energies 0.1 eV per atom below their measured enthalpies, and made volumes 5% too small, on average. Its competing phases and elements may have used any of our builds. Put on one zero, their energies agreed within 0.13 meV per atom in nine of ten, but about one magnetic run in fifty ended in another state."}, "notes": ["The hull is built from a list of measured and predicted phases of these elements, in the same method. Most of those were relaxed by a learned potential and then loosely by DFT, which in a few left the potential's cell as it was.", "In our tests the cohesive energies of 22 transition metals missed by 0.4 eV per atom on average, and a compound carries its elements' errors in proportion.", "The formation energy leaves out zero-point energy, which matters with so much hydrogen, and in our tests those of compounds rich in N–H bonds lay 0.06 to 0.19 eV per atom below their measured enthalpies.", "The cohesive energy is relative to free atoms, and not to free molecules.", "An organic compound can lie far above the hull and still keep, since its bonds change only over high barriers.", "The groups are judged by their atoms' distances, and leave out bonds to metals.", "A label such as N1 counts that element's sites, in the structure's order.", "Our list of phases has no other structure of this formula, so none was compared."], "caution": "Some of these results are doubtful; see the notes after them.", "values": {"formation_energy_eV_per_atom": -0.42, "energy_above_hull_meV_per_atom": 289, "cohesive_energy_eV_per_atom": 5.37, "band_gap_eV": 1.85, "gap_is_direct": false, "least_direct_gap_eV": 1.86, "density_g_per_cm3": 1.96, "volume_Å3_per_atom": 12.76, "magnetic_order": "none", "covalent_groups_of_non_metals_per_formula_unit": {"C8H8N2O": 1, "CO": 8}, "dimensions_of_bonding": 0, "is_polar": false, "nearest_neighbours_Å": {"N–H": 1.01, "H–C": 1.08, "C–O": 1.14, "N–C": 1.35, "Fe–C": 1.75, "Fe–S": 2.23}, "neighbours": {"N1 and N2": "1 H at 1.01 to 1.02 Å and 2 C at 1.35 to 1.39 Å (C–N–C 111 to 112°)", "H1, H3, H5, H6, H7 and H8": "1 C at 1.08 to 1.10 Å", "H2": "1 N at 1.02 Å, facing 1 S at 2.35 Å (N–H···S 170°)", "H4": "1 N at 1.01 Å, facing 1 O at 1.95 Å (N–H···O 169°)", "Fe1": "3 C (1 at 1.76, 1 at 1.77 and 1 at 1.90 Å), 2 S at 2.23 and 2.24 Å and 1 Fe at 2.61 Å [FeC₃S₂ square pyramid]", "Fe2": "3 C (1 at 1.75 and 2 at 1.76 Å), 2 S at 2.25 and 2.27 Å and 2 Fe at 2.55 and 2.61 Å", "Fe3": "3 C (2 at 1.76 and 1 at 1.78 Å), 2 S at 2.24 and 2.25 Å and 1 Fe at 2.55 Å", "C1, C2, C6, C11, C12, C13, C15 and C16": "1 O at 1.14 to 1.15 Å and 1 Fe at 1.75 to 1.78 Å (O–C–Fe 171 to 179°)", "C3, C7 and C10": "1 H at 1.08 Å and 2 C at 1.38 to 1.41 Å (C–C–C 116 to 122°)", "C4": "2 N at 1.35 Å (105° apart) and 1 Fe at 1.90 Å", "C5 and C8": "2 C at 1.39 Å and 1 N at 1.38 to 1.39 Å", "C9": "1 O at 1.36 Å and 2 C at 1.39 and 1.41 Å", "C14": "3 H (2 at 1.09 and 1 at 1.10 Å) and 1 O at 1.42 Å", "O1, O2, O3, O4, O6, O7, O8 and O9": "1 C at 1.14 to 1.15 Å", "O5": "2 C at 1.36 and 1.42 Å (116° apart)", "S1 and S2": "3 Fe at 2.23 to 2.27 Å"}, "lowest_mixture_of_other_formulas": [{"formula": "NH4HCO3", "space_group": "Pccn", "share_of_atoms": 0.375, "formation_energy_eV_per_atom": -0.965, "structure_is_from": "the Materials Project"}, {"formula": "C", "share_of_atoms": 0.338}, {"formula": "Fe2O3", "space_group": "R-3c", "share_of_atoms": 0.125, "formation_energy_eV_per_atom": -1.735, "structure_is_from": "the Materials Project"}, {"formula": "FeS2", "space_group": "Pnnm", "share_of_atoms": 0.075, "formation_energy_eV_per_atom": -0.57, "structure_is_from": "the Materials Project"}, {"formula": "C3H3O3N3", "space_group": "C2/c", "share_of_atoms": 0.05, "formation_energy_eV_per_atom": -0.711, "structure_is_from": "the Materials Project"}, {"formula": "CO2", "space_group": "Pa-3", "share_of_atoms": 0.037, "formation_energy_eV_per_atom": -1.384, "structure_is_from": "the Materials Project"}], "energy_above_that_mixture_meV_per_atom": 289}, "structure": {"cell": {"a": 8.814, "b": 11.059, "c": 12.414, "alpha": 111.25, "beta": 109.23, "gamma": 97.48}, "sites": [["N", "2i", 0.0282, 0.2793, 0.007], ["N", "2i", 0.1583, 0.2444, 0.1679], ["H", "2i", 0.0102, 0.1012, 0.7595], ["H", "2i", 0.0405, 0.6803, 0.0469], ["H", "2i", 0.1431, 0.9137, 0.742], ["H", "2i", 0.203, 0.2532, 0.2571], ["H", "2i", 0.3089, 0.0283, 0.1419], ["H", "2i", 0.3227, 0.8089, 0.0679], ["H", "2i", 0.4586, 0.7612, 0.9907], ["H", "2i", 0.4985, 0.9337, 0.095], ["Fe", "2i", 0.0546, 0.4888, 0.2469], ["Fe", "2i", 0.2424, 0.7354, 0.4038], ["Fe", "2i", 0.4658, 0.6464, 0.3377], ["C", "2i", 0.0379, 0.7289, 0.3944], ["C", "2i", 0.042, 0.5886, 0.6809], ["C", "2i", 0.0731, 0.085, 0.842], ["C", "2i", 0.0735, 0.3271, 0.1333], ["C", "2i", 0.0853, 0.168, 0.9613], ["C", "2i", 0.1351, 0.5078, 0.8582], ["C", "2i", 0.1471, 0.9807, 0.8324], ["C", "2i", 0.1689, 0.1455, 0.066], ["C", "2i", 0.2323, 0.9595, 0.9389], ["C", "2i", 0.2441, 0.0419, 0.0586], ["C", "2i", 0.2974, 0.8869, 0.3919], ["C", "2i", 0.344, 0.8069, 0.5702], ["C", "2i", 0.3625, 0.2901, 0.5155], ["C", "2i", 0.4013, 0.8399, 0.0247], ["C", "2i", 0.4391, 0.234, 0.7022], ["C", "2i", 0.5174, 0.5018, 0.2571], ["O", "2i", 0.0873, 0.2564, 0.6009], ["O", "2i", 0.0969, 0.6366, 0.6292], ["O", "2i", 0.2556, 0.4977, 0.923], ["O", "2i", 0.2504, 0.2457, 0.419], ["O", "2i", 0.3028, 0.8561, 0.9167], ["O", "2i", 0.3361, 0.9841, 0.3816], ["O", "2i", 0.3774, 0.1537, 0.7244], ["O", "2i", 0.4127, 0.8516, 0.678], ["O", "2i", 0.4485, 0.5941, 0.7907], ["S", "2i", 0.21, 0.6228, 0.2009], ["S", "2i", 0.3048, 0.5454, 0.406]], "relaxed_in": "r²SCAN+rVV10", "before_relaxation": {"source": "a measured one from the Crystallography Open Database", "space_group": "P-1", "cell": {"a": 9.007, "b": 11.45, "c": 12.598, "alpha": 112.33, "beta": 108.73, "gamma": 96.23}, "sites": [["N", "2i", 0.0304, 0.2885, 0.0124], ["N", "2i", 0.1544, 0.256, 0.1695], ["H", "2i", 0.017, 0.1063, 0.7792], ["H", "2i", 0.024, 0.6784, 0.0333], ["H", "2i", 0.1309, 0.9327, 0.7598], ["H", "2i", 0.195, 0.2644, 0.2446], ["H", "2i", 0.2896, 0.0417, 0.1297], ["H", "2i", 0.3222, 0.8392, 0.0676], ["H", "2i", 0.4218, 0.772, 0.9915], ["H", "2i", 0.476, 0.924, 0.0732], ["Fe", "2i", 0.0558, 0.4993, 0.2499], ["Fe", "2i", 0.238, 0.7385, 0.4066], ["Fe", "2i", 0.452, 0.644, 0.3343], ["C", "2i", 0.0394, 0.7399, 0.4046], ["C", "2i", 0.0438, 0.5765, 0.6799], ["C", "2i", 0.0704, 0.0933, 0.8487], ["C", "2i", 0.0747, 0.3388, 0.1371], ["C", "2i", 0.0829, 0.1769, 0.966], ["C", "2i", 0.1322, 0.4977, 0.8553], ["C", "2i", 0.1392, 0.9907, 0.8381], ["C", "2i", 0.1632, 0.1563, 0.0682], ["C", "2i", 0.2213, 0.9708, 0.9418], ["C", "2i", 0.2351, 0.0539, 0.0598], ["C", "2i", 0.2896, 0.8876, 0.3959], ["C", "2i", 0.3428, 0.8095, 0.5726], ["C", "2i", 0.3784, 0.2992, 0.5209], ["C", "2i", 0.3843, 0.8488, 0.0207], ["C", "2i", 0.4532, 0.2432, 0.7076], ["C", "2i", 0.4964, 0.4992, 0.2455], ["O", "2i", 0.0797, 0.2445, 0.5882], ["O", "2i", 0.1025, 0.6243, 0.635], ["O", "2i", 0.2491, 0.4921, 0.9194], ["O", "2i", 0.2735, 0.2602, 0.4266], ["O", "2i", 0.2853, 0.8655, 0.917], ["O", "2i", 0.3241, 0.9808, 0.3873], ["O", "2i", 0.3939, 0.1703, 0.732], ["O", "2i", 0.4121, 0.8526, 0.6774], ["O", "2i", 0.4779, 0.5948, 0.809], ["S", "2i", 0.204, 0.6282, 0.2051], ["S", "2i", 0.2968, 0.5519, 0.4048]]}}, "measured": ["Measured at an unlisted temperature: a = 9.007 Å, b = 11.450 Å, c = 12.598 Å, α = 112.33°, β = 108.73° and γ = 96.23° (Acta Crystallographica E, 2008; COD 2217130). The relaxed volume is 7.0% smaller. In the measured cell, the relaxed fractional coordinates put every atom but H within 0.29 Å of its measured place, and every H within 0.37 Å. A measured place of H is often rough, above all where it was found with X-rays, which hardly see H and put it too near the atom that it is bonded to."], "notes_on_the_results": {"notes": ["DFT reaches this structure both by itself and after a learned potential has taken the relaxation's first steps. No distortion of lower symmetry was looked for, except any that an order of spins or orbitals brings, so the crystal may be unstable against one.", "Its volume ends 7% smaller than in the measured structure from which it began. The calculation leaves out thermal and zero-point expansion.", "The strongest bonds, judged by their lengths, form separate Fe₃C₁₆O₉N₂H₈S₂ groups, and the shortest contact between those is H–O at 1.95 Å. Between atoms other than H it is N–O at 2.95 Å.", "The formation energy is relative to N₂ molecules, H₂ molecules, ferromagnetic bcc Fe, graphite, O₂ molecules and orthorhombic S₈.", "The FeS₂ in the mixture lies 7 meV per atom below its usual form, which is in space group Pa-3 (COD 7700358).", "No moments survive from a start with parallel spins.", "The band gap is indirect, from the zone-boundary point k = (0.5, 0, 0) to the zone-boundary point k = (0, 0.5, 0). The least direct gap lies at a point near k = (−0.28, 0.03, 0.22). Here k is in the reciprocal axes of the conventional cell.", "In our tests on crystals of molecules, so narrow a gap in r²SCAN+rVV10 was typically 40 to 50% narrower than HSE06's."]}, "run_times": {"relaxation_and_ground_state": ["The learned potential PET-OMat, first guess at the structure, which DFT may not use (80 atoms): 59 s on 4 vCPUs (AMD EPYC).", "r²SCAN+rVV10 single point, 2 runs (80 atoms, spin-polarised): 49 s (12 k-points) and 79 s (8 k-points) on 16 vCPUs (Intel Xeon).", "r²SCAN+rVV10 relaxation, 5 runs (80 atoms): from 25 s (8 k-points, 11 steps) to 79 s (45 k-points, 2 steps) on 16 vCPUs, summing to 4.1 min.", "r²SCAN+rVV10 single point with band energies, 2 runs (80 atoms, 12 k-points): 44 s (bands at 68 k-points) and 63 s (bands at 52 k-points) on 16 vCPUs (Intel Xeon).", "Together these used 2.2 vCPU-hours."]}}